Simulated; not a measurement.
{"step": "Mo(cyclo[CCHCHCHCH])* → Mo* + cyclo[CCHCHCHCH]*", "covered_by": "Si*, 28 in the cell, or 20.7 a nm²", "face": "Mo₃Si(110)", "about": "Part of a network of reactions for the thermal atomic layer deposition of Mo3Si on itself. The slab was cut from the crystal at rev-vdW-DF2's lattice (a = 4.891 Å), and is 6.7 Å thick, with its lowest 44% of atoms held and Si outermost. In rev-vdW-DF2 it had the lowest surface energy of 15 endings of 5 low-index faces that aren't polar, each in its smallest cell, at chemical potentials midway between those of the film's equilibria with its two neighbouring solids. In rev-vdW-DF2's tests of this slab with Cl, CO and an adatom, a finer k-mesh than the energies' moved an energy of adsorption by up to 0.008 eV (0.5%), a wider cell (where the site was the same) by 0.005 eV (0.3%), and more held layers by 0.05 eV (3.1%), where the percentages are of those energies' mean size.", "method": "Plane-wave PAW DFT in our DFT code. rev-vdW-DF2 made the structures and vibrations, from starts that learned potentials proposed, and r²SCAN+rVV10, optB88-vdW and RPBE are single points on those structures. optB88-vdW is close kin to rev-vdW-DF2, so their agreement shows little. RPBE has no dispersion, so it binds large fragments too weakly, to the slab and to each other. A star marks what is adsorbed. Energies are electronic, with no zero-point energy unless they say so. PET-MAD ran with D3 dispersion. The slab is Mo48Si24, with its lowest 32 atoms held, in a cell of 1.35 nm² by 27.5 Å, with a dipole correction. Its k-mesh is 2×2 shifted for structures and 3×3 shifted for energies, which are extrapolated from a Gaussian smearing of 0.2 eV. Each energy had a search for lower electronic states. rev-vdW-DF2's also tested for a magnet, and the other methods have spin only where it found one. In a bond or a structure the slab's atoms are marked (s) and the layer's (l), and z is from the slab's highest atom under the layer alone. Atoms count as bonded within 1.22 times the sum of their covalent radii plus 0.1 Å, and hollows of different stacking aren't told apart. Wavenumbers are with the slab held still, so by the reduced mass the stretch of a bond to one of its atoms is too low, by up to about half where that atom is much the lighter. The layer is held still too, so the stretch of a heavy atom's bond to one of its light atoms can be several times too low. The layer serves as the surface. Its atoms stay near their places in the lowest arrangement found in which all touch the slab, and none of the slab's moves by over about 1.8 Å. Each energy is taken against that layer alone. Whatever the equation names is added to the whole layer. Whether such a layer would form, or last at a process's temperature, isn't tested here. Each reactant and product is at its lowest found, in a cell of its own with the whole layer.", "the_layer_alone_in_rev-vdW-DF2": {"copies_by_their_bonds": {"Si to 2 Mo and 2 Si": 8, "Si to 1 Si": 8, "Si to 3 Mo and 3 Si": 4, "Si to 1 Mo": 4, "Si to 3 Mo and 1 Si": 4}, "contacts_of_bonding_length_between_copies": {"Si–Si": 60}}, "search": "The learned potential PET-MAD began 64 scans, and refined the lowest.", "known_errors": ["Against 15 barriers of small molecules on Ru, Rh, Ir and NiAl, derived from measurements (three are those of functionals that match molecular beams, one of them RPBE), the mean absolute error was 0.41 eV (46% of the mean size) in rev-vdW-DF2, 0.50 (55%) in r²SCAN+rVV10, 0.35 (39%) in optB88-vdW and 0.16 (18%) in RPBE. On average rev-vdW-DF2 put the 7 from the gas 0.56 eV (77%) too low, the 5 splittings on the surface 0.29 eV (31%) too low and the 3 recombinations 0.28 eV (22%) too high. In rev-vdW-DF2, 29 differences between them of over 0.2 eV (0.87 on average) were 58% off, and 86% had the right sign. So rev-vdW-DF2 missed our pass mark (0.2 eV and 25%, with differences under 50% off and 85% right in sign). RPBE met it. Trends between faces are barely tested. No measured case had a halogen, a precursor or a large ligand, or was on Mo or a silicide.", "In all 26 whole reactions that were checked against tabulated enthalpies (of metal halides, carbonyls and RuO₄), all four methods put the way from the gaseous precursor to the film too far uphill, by a mean 1.6 to 1.9 eV a molecule (47% to 57% of the mean size). Their spread doesn't show this error, and how it's shared among the steps is unknown.", "That check is of clean faces. Among spectators only two values were checked, water's binding among O on Ru and CO's barrier to burning among O on Rh (with 0.44 of a layer, against the measured 0.5), and the mean absolute error was 0.18 eV (20% of the mean size) in rev-vdW-DF2, 0.33 (37%) in r²SCAN+rVV10, 0.18 (21%) in optB88-vdW and 0.27 (30%) in RPBE. These are too few for a pass.", "A lower arrangement may exist. A fragment that is no step's reactant has seldom had such a start.", "Of 161 random states and tops on covered faces, a search twice as long from another seed found one lower by over 0.1 eV for 29 (18%), by 1.12 eV at most, and only a higher one for 25. It found one for 1 of the 2 that had none.", "In 14 random cases with no spin in the narrower cells, VASP's r²SCAN+rVV10 gave the saddles' heights over their two ends within 0.008 eV of this program's on average (1.0% of their mean size), and 0.04 eV at worst."], "outcome": "Its barrier is unknown, which doesn't show that the step is slow. DFT converged no saddle on the lowest proposed path, and gave no sound estimate of its top.", "doubts": ["Some of these results are doubtful; see the notes after them."], "notes_on_the_results": {"doubts": ["Mo(cyclo[CCHCHCHCH])* moves distant atoms of the slab or the layer by up to 0.78 Å, so its energy may include a change of the face itself.", "In rev-vdW-DF2 3 of 5 starts of Mo(cyclo[CCHCHCHCH])* didn't stay as they were. The lowest of those moved an atom of the surface by 1.7 Å, 0.02 eV above the given state.", "cyclo[CCHCHCHCH]* moves distant atoms of the slab or the layer by up to 1.59 Å, so its energy may include a change of the face itself.", "In rev-vdW-DF2 2 of 4 starts of cyclo[CCHCHCHCH]* didn't stay as they were. The lowest of those moved an atom of the surface by 1.8 Å, 0.39 eV above the given state."]}, "run_times": ["a search for a fragment's layers with the learned potential PET-MAD (104 atoms): 2,033 s on 16 vCPUs (AMD EPYC).", "anneals by molecular dynamics, and relaxations with a learned potential, and not DFT (100 atoms): 120 s on one shared H100.", "relaxations with a learned potential, and not DFT (100 atoms): 1 s on one shared H100.", "rev-vdW-DF2 relaxation of a slab in our DFT code, 3 runs (100 atoms): 78 to 186 s each on 16 vCPUs (AMD EPYC).", "rev-vdW-DF2 single point on a slab in our DFT code, with a search for lower electronic states, 3 runs (100 atoms): 54 to 430 s each on 16 vCPUs (AMD EPYC, Intel Xeon).", "a search for a fragment's poses with the learned potential PET-MAD (110 atoms): 1,756 s on 16 vCPUs (Intel Xeon).", "a search for a step's saddles with the learned potential PET-MAD (110 atoms): 3,466 s on 16 vCPUs (Intel Xeon).", "rev-vdW-DF2 search for a saddle and its ends in our DFT code, with the learned potential PET-MAD choosing the steps (110 atoms): 3,091 s on 16 vCPUs (Intel Xeon).", "r²SCAN+rVV10 single point on a slab in our DFT code, with a search for lower electronic states (100 atoms): 200 s on 16 vCPUs (AMD EPYC).", "optB88-vdW single point on a slab in our DFT code, with a search for lower electronic states (100 atoms): 47 s on 16 vCPUs (AMD EPYC).", "RPBE single point on a slab in our DFT code, with a search for lower electronic states (100 atoms): 55 s on 16 vCPUs (AMD EPYC).", "rev-vdW-DF2 relaxation of a held top in our DFT code, with the learned potential PET-MAD choosing the steps (110 atoms): 464 s on 16 vCPUs (AMD EPYC)."]}